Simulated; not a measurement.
{"formula": "CuZn3InS5", "space_group": "P1", "property": "point defect", "of": {"defect": "S vacancy", "site": ["S", "1a", 0.3694, 0.1957, 0.3999]}, "method": {"name": "HSE06 supercell at one k-point, with the atoms held where r²SCAN left them after a search in PBEsol, and corrected for its size", "program": "VASP 6.6.1, with our DFT code for the band gap and the permittivities, and pydefect 0.10.1 for the correction", "known_error": "Seven anion vacancies' levels were 0.5 eV from measured ones on average."}, "notes": ["The remaining notes are on the crystal's structure and ground state.", "r²SCAN puts Cu's and Ag's filled d levels too high, so such a compound's gap is typically 0.6 to 1.1 eV too narrow, and can close."], "caution": "Some of these results are doubtful; see the notes after them.", "values": {"host_band_gap_eV": 2.18, "stable_charges": [2, 0], "further_charges_may_be_stable": true, "transition_levels": [{"charges": "+2/0", "above_valence_band_eV": 1.01, "below_conduction_band_eV": 1.16}]}, "structure": {"cell": {"a": 6.321, "b": 6.658, "c": 10.172, "alpha": 109.11, "beta": 90.02, "gamma": 89.97}, "sites": [["Cu", "1a", 0, 0, 0], ["Cu", "1a", 0.4993, 0.8712, 0.3973], ["Zn", "1a", 0.0033, 0.2028, 0.4015], ["Zn", "1a", 0.4972, 0.265, 0.2067], ["Zn", "1a", 0.496, 0.4629, 0.5892], ["Zn", "1a", 0.4987, 0.6697, 0.0017], ["Zn", "1a", 0.9903, 0.4022, 0.7944], ["Zn", "1a", 0.9972, 0.7995, 0.598], ["In", "1a", 0.499, 0.0616, 0.7994], ["In", "1a", 0.9978, 0.5984, 0.1997], ["S", "1a", 0.3627, 0.9988, 0.0099], ["S", "1a", 0.3657, 0.4143, 0.7971], ["S", "1a", 0.3674, 0.7907, 0.5868], ["S", "1a", 0.3694, 0.1957, 0.3999], ["S", "1a", 0.3907, 0.6001, 0.2006], ["S", "1a", 0.8624, 0.88, 0.4077], ["S", "1a", 0.8675, 0.2478, 0.1984], ["S", "1a", 0.8677, 0.6714, 0.9895], ["S", "1a", 0.8672, 0.4698, 0.5974], ["S", "1a", 0.8913, 0.0678, 0.8014]], "relaxed_in": "r²SCAN", "starting_structure": "a calculated one from the Materials Project"}, "ground_state": {"method": "r²SCAN", "program": "our DFT code", "energy_above_hull_meV_per_atom": 11, "magnetic_order": "none"}, "notes_on_the_results": {"notes": ["Charges from +2 to 0 were calculated, in a supercell of 80 atoms whose images lie 12.0 Å apart. There, at one mean-value k-point, away from Γ, VASP relaxed nine defect structures with PBEsol, and then, with r²SCAN, the best at each charge that the defect held. A relaxation stops, often at its first step in the second functional, once it is predicted to gain under 4 meV more in the first or 8 meV in the second, and that gain is counted. One that runs out of steps may have up to 50 meV left. The size correction (after Kumagai and Oba) uses a static permittivity of 8.9 to 9.6 by axis. Of three sites it is on the one that is lowest at a charge of +2, by 0.16 and 0.58 eV in PBEsol. Its other charges were started only there, and on another site its levels may differ. Of the ten sites that S has, only three were calculated.", "VASP then ran HSE06 on four of the defect's structures and on the perfect cell, with the atoms held. Those are the states that were stable in r²SCAN or might become so, and the hybrid hasn't tested any other charge. The valence-band top is the perfect cell's highest level, moved by r²SCAN's step from its k-point to the true top, and the gap of 2.2 eV is HSE06's by our DFT code.", "As the Fermi level rises through the gap, the defect's charge seems to go from +2 to 0. (+2/0) lies 1.01 eV above the valence-band top and 1.16 eV below the conduction-band bottom. It takes more than one electron at once (negative U), and there the charge +1 lies 0.43 eV higher. No negative state was found to be stable in the gap.", "Counting from the valence-band top, the study from r²SCAN's energies, in the same gap, has (+2/0) at 1.00 eV.", "At a charge of +2, its nearest Cu (at first 2.30 Å away) moves about 0.6 Å outwards, and its 3 nearest Zn (at first 2.31 Å away) move about 0.65 Å outwards. At a charge of 0, its nearest Cu (at first 2.30 Å away) moves about 0.55 Å outwards, and its 3 nearest Zn (at first 2.31 Å away) move about 0.45 Å inwards.", "No run was made at a negative charge, since the search stops where PBEsol shows no level of the defect's own for more electrons, so such a state isn't ruled out.", "The study in r²SCAN has these doubts, which the hybrid hasn't tested. A separate search, for the crystal's doping limits, found this defect lower, with a formation energy at the valence-band top of 3.91 eV at a charge of −1 and 6.46 eV at −2, though perhaps on another site. So a stable charge or a level may be missing or wrong here."]}, "run_times": {"this_property": ["Our DFT code, r²SCAN single point (20 atoms, 24 k-points): 15 s on 4 vCPUs (AMD EPYC 9R45).", "Our DFT code, HSE06 single point (20 atoms, 36 k-points): 3.3 min on 32 vCPUs (AMD EPYC).", "Our DFT code, r²SCAN single point with band energies (20 atoms, 75 k-points, bands at 4 k-points): 21 s on 16 vCPUs (AMD EPYC).", "Our DFT code, r²SCAN DFPT Γ-point phonons, permittivity and Born charges with their ground state (20 atoms, 60 k-points, further k-points of its own for the field's response): 7.4 min on 16 vCPUs (AMD EPYC).", "pydefect, finite-size charge corrections, 17 runs: 2 to 4 s each on 4 vCPUs, summing to 41 s.", "Its runs, timed or not, include those on the perfect crystal, and the semilocal search for the defect's structures."]}}